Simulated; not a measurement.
{"material": "amorphous SiO₂/largely crystalline HfO₂ with an oxide layer of 50% Ho and 50% W", "family": "dipole layers between amorphous silica and largely crystalline hafnia", "design": {"dopant": "W", "codopant": "Ho", "share": 50}, "added_cations_1e14_per_cm2": {"Ho": 3.63, "W": 3.63}, "method": "Learned potentials made this structure. NEP89 quenched the two films, and PET-MAD relaxed them, and then, with every mass set to 25 u, melted the middle of the stack at 5000 K, held it at 3200 K for 4.5 ps, cooled it to 1400 K in 9 ps and then to 100 K, and relaxed it. r²SCAN in our DFT code at 500 eV (PAW, Γ point, dipole correction) then relaxed it for up to 12 steps, towards 0.12 eV/Å. Atoms tagged 0 stayed where the potentials put them, and those tagged 2 moved as one body. The undoped stacks' and crystalline oxides' values were calculated beforehand in our DFT code, with the same PAW files. A threshold shift is the vacuum step of a blank, which is the same stack with a layer of HfO₂, less this stack's. The learned potential is poor for open 4f shells, so it melted Y in place of Ho, and only the DFT relaxation tells the two apart. There Ho is trivalent, with its 4f electrons held in the core, so their levels are left out of the gap.", "check_against_measurements": "This method missed its check: for six elements, differences between mean shifts were 0.32 V off, where 0.25 was allowed and predicting no change gives 0.44. That supports a large change's direction, and not its size. The other quantities are unchecked. No measured shift was compared for Ho. No measured shift was compared for W.", "limits": "There is no silicon channel, gate metal or fixed charge, and the layer was put at the interface by hand. The potentials have no explicit long-range electrostatics. PET-MAD's energies favour large dipoles more than r²SCAN's do, so it probably exaggerates differences between layers. The slab's free faces can set its gap. The melt's height is fixed by an assumed volume for each oxide, which the added thickness mostly repeats.", "note": "This is one small glass. Its step scatters from glass to glass by 0.6 to 1.2 V, depending on the layer, so only the mean of many is a prediction. A state's shares are as our DFT code divides it among the atoms, and another division would give other shares.", "caution": "Some of these results are doubtful; see the notes after them.", "zero_of_the_shifts": "The blank only adds HfO₂ to HfO₂, which should shift nothing, yet its vacuum step lies 0.26 ± 0.05 V from that of the stack with no layer, for an unknown cause. So the zero of these shifts is unsure by about that much, and those from the blank were mostly more negative than the measured ones. This layer's mean shift is negative from the blank and positive from the stack with no layer, so the calculation doesn't show which way it moves a threshold.", "threshold_shift_of_all_cells_V": {"mean": -0.226, "standard_error": 0.082, "cells": 126, "mean_from_the_stack_with_no_layer": 0.037}, "r2SCAN": {"vacuum_step_hafnia_less_silica_eV": -0.48, "slab_gap_eV": 2.883, "highest_filled_state_shares": {"Si": 0.0, "O": 0.95, "Hf": 0.05, "W": 0.0, "Ho": 0.0}, "lowest_empty_state_shares": {"Si": 0.01, "O": 0.4, "Hf": 0.01, "W": 0.55, "Ho": 0.02}, "threshold_shift_V": -0.76, "largest_force_left_eV_per_angstrom": 0.119, "dopants": {"Ho": {"effective_coordination_number": 5.47, "oxygen_bond_angstrom": 2.261, "share_of_its_oxygens_on_Si": 0.38, "share_of_its_oxygens_on_Hf": 0.43}, "W": {"effective_coordination_number": 4.29, "oxygen_bond_angstrom": 1.816, "share_of_its_oxygens_on_Si": 0.11, "share_of_its_oxygens_on_Hf": 0.5}}, "Si_O_Si_bridges": 44, "oxygens_on_one_Si": 8, "O_O_bonds": 0}, "structure_from_the_learned_potentials": {"cell_angstrom": [10.5, 10.5, 30.0], "elements": "Si Si O O O O Si Si O Si Si Si O O Si O O O O O Si Si Si O Si Si O O Si Si O Si O O O O O Si Si O O O O O O O O O O O Si O Si O O O Si O O O Si O O O O O O O O Si Si O O O O O Hf Hf Hf O O O Hf O O O O O Hf O Hf O Hf O O O O Hf O O Hf O Hf Hf Hf O O Hf Hf O Hf O O O O O Hf O O O O O Hf Hf Hf O Hf O Hf O O O O O O Hf O O O O O Hf O Hf O O W O W O O O O Ho O O Ho O O O O O O O W W Ho Ho O O", "tags": "11101110100010000010101010011111000100001110011001001010010111100110010111211111121212222121212112221222111211222212111221212112221111222222112111111111111111111111111111", "positions_angstrom": [[1.606, 1.066, 11.88], [7.933, 1.205, 9.291], [2.349, 5.782, 9.636], [2.651, 1.291, 7.321], [3.001, 1.098, 12.784], [8.766, 9.12, 12.012], [4.895, 8.874, 12.648], [8.625, 1.405, 6.212], [8.413, 6.596, 12.462], [2.862, 2.906, 7.252], [1.826, 6.92, 8.604], [10.411, 3.842, 6.162], [4.344, 8.304, 14.04], [6.499, 3.457, 7.485], [7.624, 4.631, 7.529], [4.256, 3.054, 6.33], [7.015, 5.874, 6.705], [8.949, 10.359, 5.789], [6.209, 8.049, 12.19], [7.37, 8.236, 5.663], [9.16, 0.172, 12.004], [3.783, 0.12, 7.359], [3.548, 4.676, 9.822], [3.461, 9.398, 6.328], [7.754, 7.836, 11.736], [7.291, 8.768, 8.87], [8.755, 1.414, 7.855], [8.133, 3.384, 13.658], [6.842, 0.114, 14.018], [6.701, 4.105, 9.99], [8.172, 0.724, 13.24], [3.925, 2.243, 13.519], [2.096, 7.242, 5.458], [6.136, 8.044, 7.98], [7.091, 1.838, 5.726], [2.81, 3.499, 13.601], [9.135, 4.276, 7.075], [0.604, 6.722, 5.946], [6.324, 7.329, 6.516], [3.176, 3.6, 8.71], [1.264, 2.621, 11.596], [1.127, 1.487, 15.454], [7.006, 2.478, 9.758], [7.843, 4.937, 9.093], [9.776, 2.42, 5.58], [7.622, 7.839, 10.121], [1.791, 8.294, 9.528], [1.421, 3.504, 6.745], [3.222, 7.095, 7.781], [6.921, 4.322, 11.57], [3.409, 7.758, 6.303], [8.639, 8.682, 7.91], [6.666, 3.714, 13.029], [4.869, 7.239, 5.794], [3.856, 8.984, 11.35], [10.0, 7.893, 5.681], [8.78, 8.806, 6.262], [1.948, 0.155, 10.604], [7.026, 10.352, 9.117], [6.676, 1.054, 15.305], [1.921, 3.971, 12.254], [5.394, 2.661, 12.924], [3.238, 4.28, 11.351], [5.224, 0.85, 7.134], [3.758, 9.966, 8.82], [0.812, 4.999, 12.691], [5.193, 4.737, 9.711], [0.204, 5.249, 5.325], [0.657, 6.54, 7.563], [2.876, 9.418, 10.087], [5.748, 2.313, 6.613], [8.92, 0.907, 10.575], [3.415, 10.288, 16.277], [5.744, 1.522, 18.708], [7.707, 2.555, 24.67], [8.567, 4.608, 18.881], [9.798, 4.678, 17.175], [7.164, 6.024, 19.598], [7.079, 9.581, 18.954], [5.874, 5.926, 21.073], [0.012, 6.429, 18.495], [2.457, 6.06, 24.663], [4.739, 4.293, 20.555], [10.148, 2.558, 24.612], [8.246, 0.787, 18.946], [7.709, 6.054, 24.665], [2.45, 9.559, 24.667], [10.102, 7.811, 22.656], [8.853, 7.807, 24.242], [1.5, 5.34, 16.855], [6.266, 9.555, 23.142], [0.756, 2.585, 21.024], [8.854, 0.804, 24.244], [3.094, 5.178, 19.336], [7.379, 4.302, 22.853], [8.914, 9.185, 20.107], [8.444, 8.7, 17.331], [3.6, 0.806, 24.242], [4.852, 0.805, 22.658], [7.382, 0.803, 22.856], [1.982, 2.43, 19.267], [4.853, 7.804, 22.656], [3.6, 7.808, 24.239], [3.603, 4.307, 24.244], [9.668, 0.747, 20.464], [1.04, 9.384, 17.274], [0.631, 3.847, 18.772], [1.017, 6.06, 23.136], [10.216, 7.606, 20.545], [6.013, 2.666, 21.033], [6.267, 6.054, 23.141], [7.38, 7.806, 22.854], [4.852, 4.306, 22.659], [10.104, 0.806, 22.657], [6.107, 9.946, 20.705], [10.149, 6.059, 24.609], [5.044, 1.28, 16.781], [5.77, 9.881, 17.279], [3.122, 2.345, 17.582], [2.13, 7.81, 22.848], [2.132, 0.81, 22.851], [3.486, 2.684, 20.554], [6.266, 2.552, 23.142], [7.538, 2.723, 18.743], [1.014, 9.56, 23.137], [8.747, 2.633, 20.482], [4.881, 1.028, 20.54], [10.144, 9.56, 24.612], [1.017, 2.558, 23.139], [2.455, 2.559, 24.668], [9.772, 10.234, 15.419], [0.742, 9.629, 20.955], [0.792, 5.876, 21.064], [6.262, 3.188, 16.753], [4.891, 9.555, 24.61], [8.854, 4.304, 24.24], [4.897, 2.555, 24.616], [4.899, 6.059, 24.615], [7.702, 9.556, 24.675], [2.131, 4.308, 22.853], [6.039, 4.379, 19.037], [10.014, 4.309, 20.524], [10.103, 4.304, 22.654], [1.742, 9.697, 19.179], [0.184, 0.493, 12.506], [1.692, 7.745, 19.601], [1.649, 10.273, 15.793], [3.281, 0.281, 19.53], [8.824, 8.744, 15.64], [3.092, 7.359, 17.499], [5.576, 10.368, 13.054], [6.018, 6.554, 16.531], [1.618, 9.263, 14.425], [4.688, 8.269, 16.158], [4.264, 4.723, 15.961], [10.484, 3.892, 15.377], [2.328, 3.494, 15.834], [6.596, 7.686, 18.89], [7.285, 9.092, 14.66], [8.77, 6.204, 20.783], [9.695, 7.29, 15.162], [6.151, 4.879, 14.09], [0.618, 0.897, 19.028], [4.074, 2.009, 15.094], [1.992, 6.256, 18.375], [6.049, 4.862, 15.935], [9.469, 5.348, 13.792], [9.202, 2.065, 15.192], [8.928, 2.741, 17.225], [8.118, 5.114, 16.079]]}, "structure_after_r2SCAN": {"cell_angstrom": [10.5, 10.5, 30.0], "elements": "Si Si O O O O Si Si O Si Si Si O O Si O O O O O Si Si Si O Si Si O O Si Si O Si O O O O O Si Si O O O O O O O O O O O Si O Si O O O Si O O O Si O O O O O O O O Si Si O O O O O Hf Hf Hf O O O Hf O O O O O Hf O Hf O Hf O O O O Hf O O Hf O Hf Hf Hf O O Hf Hf O Hf O O O O O Hf O O O O O Hf Hf Hf O Hf O Hf O O O O O O Hf O O O O O Hf O Hf O O W O W O O O O Ho O O Ho O O O O O O O W W Ho Ho O O", "tags": "11101110100010000010101010011111000100001110011001001010010111100110010111211111121212222121212112221222111211222212111221212112221111222222112111111111111111111111111111", "positions_angstrom": [[1.535, 1.084, 11.798], [7.918, 1.213, 9.282], [2.344, 5.787, 9.626], [2.651, 1.291, 7.321], [2.918, 1.116, 12.711], [8.686, 9.149, 11.989], [4.826, 8.879, 12.61], [8.625, 1.405, 6.212], [8.328, 6.62, 12.447], [2.862, 2.906, 7.252], [1.826, 6.92, 8.604], [10.411, 3.842, 6.162], [4.286, 8.335, 14.014], [6.499, 3.457, 7.485], [7.624, 4.631, 7.529], [4.256, 3.054, 6.33], [7.015, 5.874, 6.705], [8.949, 10.359, 5.789], [6.127, 8.049, 12.122], [7.37, 8.236, 5.663], [9.104, 0.192, 11.984], [3.783, 0.12, 7.359], [3.543, 4.687, 9.81], [3.461, 9.398, 6.328], [7.685, 7.858, 11.718], [7.291, 8.768, 8.87], [8.755, 1.414, 7.855], [8.001, 3.401, 13.638], [6.759, 0.122, 13.945], [6.682, 4.109, 9.965], [8.1, 0.758, 13.196], [3.805, 2.285, 13.444], [2.096, 7.242, 5.458], [6.136, 8.044, 7.98], [7.091, 1.838, 5.726], [2.67, 3.514, 13.52], [9.135, 4.276, 7.075], [0.604, 6.722, 5.946], [6.324, 7.329, 6.516], [3.176, 3.6, 8.71], [1.206, 2.635, 11.474], [0.955, 1.517, 15.256], [6.98, 2.48, 9.733], [7.843, 4.937, 9.093], [9.776, 2.42, 5.58], [7.613, 7.827, 10.104], [1.762, 8.303, 9.493], [1.421, 3.504, 6.745], [3.222, 7.095, 7.781], [6.877, 4.326, 11.54], [3.409, 7.758, 6.303], [8.639, 8.682, 7.91], [6.548, 3.731, 12.989], [4.869, 7.239, 5.794], [3.776, 8.982, 11.33], [10.0, 7.893, 5.681], [8.78, 8.806, 6.262], [1.885, 0.165, 10.532], [7.026, 10.352, 9.117], [6.534, 1.066, 15.215], [1.823, 3.99, 12.161], [5.286, 2.668, 12.854], [3.195, 4.287, 11.324], [5.224, 0.85, 7.134], [3.758, 9.966, 8.82], [0.686, 4.993, 12.59], [5.182, 4.76, 9.683], [0.204, 5.249, 5.325], [0.657, 6.54, 7.563], [2.833, 9.429, 10.06], [5.748, 2.313, 6.613], [8.906, 0.934, 10.556], [3.249, 10.322, 16.121], [5.42, 1.574, 18.575], [7.269, 2.671, 24.525], [8.219, 4.713, 18.686], [9.557, 4.758, 17.053], [6.761, 6.13, 19.374], [6.76, 9.681, 18.901], [5.536, 6.017, 20.9], [-0.288, 6.519, 18.293], [2.019, 6.176, 24.519], [4.375, 4.404, 20.409], [9.711, 2.674, 24.468], [7.921, 0.894, 18.796], [7.271, 6.17, 24.52], [2.013, 9.675, 24.523], [9.665, 7.927, 22.512], [8.416, 7.923, 24.098], [1.293, 5.38, 16.763], [5.829, 9.671, 22.998], [0.337, 2.65, 20.88], [8.416, 0.92, 24.1], [2.764, 5.325, 19.254], [6.942, 4.418, 22.709], [8.53, 9.304, 20.004], [8.207, 8.708, 17.269], [3.163, 0.922, 24.098], [4.415, 0.921, 22.514], [6.944, 0.919, 22.712], [1.616, 2.514, 19.131], [4.416, 7.92, 22.511], [3.163, 7.924, 24.095], [3.165, 4.423, 24.1], [9.323, 0.893, 20.332], [0.848, 9.46, 17.13], [0.28, 3.949, 18.677], [0.579, 6.176, 22.992], [9.832, 7.718, 20.407], [5.623, 2.78, 20.895], [5.829, 6.17, 22.997], [6.943, 7.922, 22.71], [4.415, 4.422, 22.515], [9.666, 0.922, 22.512], [5.732, 10.058, 20.6], [9.712, 6.175, 24.465], [4.87, 1.266, 16.631], [5.572, 9.916, 17.121], [2.736, 2.426, 17.463], [1.693, 7.927, 22.704], [1.694, 0.926, 22.707], [3.115, 2.792, 20.402], [5.828, 2.668, 22.998], [7.227, 2.817, 18.561], [0.576, 9.676, 22.993], [8.359, 2.759, 20.33], [4.513, 1.149, 20.408], [9.707, 9.676, 24.468], [0.58, 2.675, 22.995], [2.018, 2.675, 24.524], [9.614, 10.234, 15.367], [0.354, 9.748, 20.822], [0.378, 5.99, 20.92], [6.083, 3.208, 16.627], [4.454, 9.671, 24.466], [8.416, 4.42, 24.096], [4.46, 2.671, 24.472], [4.462, 6.175, 24.471], [7.264, 9.672, 24.531], [1.694, 4.424, 22.709], [5.669, 4.458, 18.864], [9.616, 4.428, 20.375], [9.666, 4.421, 22.51], [1.388, 9.806, 19.07], [0.132, 0.509, 12.455], [1.322, 7.854, 19.47], [1.484, 10.31, 15.64], [2.925, 0.374, 19.414], [8.684, 8.731, 15.601], [2.838, 7.458, 17.391], [5.52, 10.375, 12.951], [5.831, 6.548, 16.507], [1.452, 9.249, 14.309], [4.514, 8.267, 16.139], [4.073, 4.75, 15.831], [10.314, 3.922, 15.291], [2.128, 3.55, 15.722], [6.15, 7.827, 18.775], [7.196, 9.101, 14.562], [8.376, 6.333, 20.549], [9.558, 7.26, 15.148], [5.962, 4.914, 13.975], [0.256, 0.98, 18.87], [3.913, 2.069, 15.018], [1.694, 6.384, 18.247], [5.862, 4.882, 15.827], [9.364, 5.34, 13.724], [9.084, 2.084, 15.138], [8.713, 2.8, 17.108], [7.901, 5.142, 15.902]]}, "notes_on_the_results": {"known_limit": "Where our DFT code holds a lanthanide's 4f shell in the core, it uses pslibrary's PAW files with an added f projector. That projector was set by agreement with VASP, so a repeat in VASP isn't wholly independent. "}, "run_times": ["melt and quench of 2 cells with the learned potential PET-MAD, 64 runs (170 atoms): 2,266 to 6,085 s each on 4 vCPUs (AMD EPYC, Intel Xeon).", "r²SCAN relaxation in our DFT code, 127 runs (170 atoms): 151 to 2,371 s each on 16 vCPUs (AMD EPYC, Intel Xeon).", "HSE06 single point in our DFT code, 4 runs (170 atoms): 523 to 592 s each on 16 vCPUs (AMD EPYC)."]}